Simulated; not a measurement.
{"kind": "the pinning of a ferroelectric domain wall by a point defect", "material": "GaN", "phase": "wurtzite (P6₃mc), whose non-polar parent has flat hexagonal layers. That phase is assumed, and needn't be the stable one, nor switch in practice", "condition": "on its own relaxed lattice", "wall": "180° wall on (21-30), an IDB* with a kink every 2½ cells, whose step moves those kinks", "defect": "F in place of N, with a charge of +2", "site": "at (0.667, 0.333, 0) of the non-polar parent's cell", "method": "Plane-wave PAW DFT at 0 K, with no applied field and no zero-point energy, in our DFT code, whose builds are named with the runs below. The main method is r²SCAN+rVV10, on whose forces the structures were relaxed. The periodic cell has 216 sites and two walls, and is 28 Å long. Its vectors are held at the clean cell's, midway through a step. The defect repeats every 8.4 Å along the wall, one to 87 Å², and every energy is for that area. A uniform background balances its charge, with no correction. Its images make a charged sheet, whose field can attract a wall that is more polarisable than a domain. One wall was put at 8 places, 1.0 Å apart. At each, the defect began on its own site, wherever the switching had carried that, and its diffusion wasn't searched. Deep in a domain the defect lies 8.7 Å or more from either wall. Each time DFT relaxed it, the learned potential PET-MAD then relaxed 11 shaken copies, and DFT tried the lowest other forms that it found, and those from the wall's other places, if any. A wall's stated distance leaves out any slide or lean of under a fifth of a step. At its lowest place, the host's moves and any empty site count from a clean cell whose wall lies only about there, which can shift them by 0.1 Å or more. A climbing elastic band joins each place to the next. It began on the clean wall's path, and on another too where PET-MAD found a lower one from other orders of the moving rows. The values in r²SCAN, PBEsol, LDA and HSE06 are single points on the main method's structures, stretched to each one's own lattice, which tend to agree better than separate relaxations would. Our DFT code's energies are on a shifted 2×2×1 k-mesh, at a cutoff of 540 eV (510 in HSE06). Its search for lower electronic states was on for each of those points, which were closed shells, without spin.", "numerical_checks": "For 55 cases in AlN, GaN and ZnO, a cell of 1.5 or 2 times the area, with longer columns, changed 54 bindings by 0.012 eV on average (7% of their mean size, and 0.15 eV at most, though some under 0.04 eV rose by half or more), and one by 0.22 eV, or 46% (GaN's N vacancy with a charge of +3, which took another form in the wider cell). But the barrier through the defect, less the clean wall's, fell in 46 of the 47 that have one, on average by about 100% of its mean size, and in nine enough to change its sign. For three defects in PbTiO₃, at 2.25 times the area, those two changes were 27% and 87%. For six at HfO₂'s Pbca wall, at twice the area, they were 7% and 104%, and for a charged vacancy the second changed sign. At another of HfO₂'s (010) walls three bindings fell by 8 to 38%, most for a charged vacancy that had held the wall partway through a step. So barriers, and such bindings, hold only for the cell that is named. Other walls of fluorites, and the niobates, hadn't been compared so. In 16 cases VASP's bindings on the same structures differed by 4% on average. Three times as many shaken copies changed none of 15 defects in AlN, HfO₂ and PbTiO₃ by over 1 meV, but shakes can miss a lower form altogether. Only fluorites can have had such starts, and the method says if they did. ", "series": ["The 180° wall on (21-30), an IDB* with a kink every 2½ cells, whose step moves those kinks, in GaN, on its own relaxed lattice, with a defect at (0.667, 0.333, 0) of the non-polar parent's cell, in a supercell of 216 sites, changing the defect"], "lab_check": "No measured barrier or binding energy was found, nor any directly measured wall energy, so those are unchecked. The main method met five of six marks on walls' structure and gap, which were set beforehand. At GaN's (10-10) wall one domain's Ga layers lie 7.5 pm along c from the other's N layers, against a measured 8 ± 1 (7% less), and the wall expands by 4.7 pm, against 0 ± 4, which is the miss (1.7% of the planes' spacing; Labat et al., doi:10.1021/acsnano.5b03857). That plane is lower than (11-20), as is seen. The gap there is unchanged within 0.4%, where luminescence suggests a fall of 0.55% (arXiv:1607.04036). That met its mark only barely, so small changes of a gap shouldn't be trusted. In GaN with 31% Sc, the steps between facing columns are 2% larger for the metals, and 15% smaller for N, than those imaged in a film that its authors modelled at that share (arXiv:2312.08645).", "frame": "The wall lies in the xy plane, with the domain A above it and B below, and a step moves it upwards, so that B grows. From the non-polar parent, A's cations are shifted against its anions towards +x, and B's towards −x, and at a 90° wall both towards +z as well. A row is a line of atoms along x.", "meanings": "The binding energy is how far the lowest of the wall's places lies below the defect deep in the domain that it prefers. It's about zero or negative for a defect that repels the wall. The highest climb is the largest rise from any place to a later one as the wall passes, where steps beyond those calculated are taken to have the clean barrier.", "binding_energy_eV": {"r²SCAN+rVV10": 0.36, "r²SCAN": 0.348, "PBEsol": 0.339, "LDA": 0.357, "HSE06": 0.352}, "energy_deep_in_B_less_that_deep_in_A_eV": {"r²SCAN+rVV10": 0.0, "r²SCAN": 0.0, "PBEsol": 0.0, "LDA": 0.0, "HSE06": 0.0}, "clean_wall's_barrier_eV": {"r²SCAN+rVV10": 1.138, "r²SCAN": 1.135, "PBEsol": 1.095, "LDA": 1.146, "HSE06": 1.137}, "barrier_of_the_step_through_the_defect_upwards_and_downwards_eV": {"r²SCAN+rVV10": [0.692, 0.698], "r²SCAN": [0.717, 0.724], "PBEsol": [0.665, 0.67], "LDA": [0.685, 0.691], "HSE06": [0.746, 0.752]}, "highest_climb_to_pass_the_defect_upwards_and_downwards_eV": {"r²SCAN+rVV10": [1.498, 1.59], "r²SCAN": [1.482, 1.576], "PBEsol": [1.434, 1.518], "LDA": [1.503, 1.586], "HSE06": [1.489, 1.592]}, "agreement": "The methods agree on the sign of the defect's binding energy to the wall, and span 6% of the largest value. The methods agree on the sign of the barrier of the step through the defect, as the mean of its two directions, less the clean wall's, and span 15% of the largest value. The methods agree on the sign of the highest climb to pass the defect, in the harder direction, less the clean wall's barrier, and span 7% of the largest value.", "as_the_wall_passes": {"states": ["defect deep in A", "wall 3.8 Å below the defect", "top of band 1", "wall 2.8 Å below the defect", "top of band 2", "wall 1.7 Å below the defect", "top of band 3", "wall 0.7 Å below the defect", "top of band 4", "wall 0.3 Å above the defect", "top of band 5", "wall 1.4 Å above the defect", "top of band 6", "wall 2.4 Å above the defect", "top of band 7", "wall 3.5 Å above the defect", "defect deep in B"], "energies_eV": {"r²SCAN+rVV10": [0.0, -0.02, 1.176, 0.144, 1.23, 0.155, 0.992, -0.269, 0.423, -0.275, 0.754, -0.36, 0.911, 0.084, 1.098, -0.101, 0.0], "r²SCAN": [0.0, -0.02, 1.172, 0.145, 1.228, 0.157, 1.005, -0.255, 0.463, -0.261, 0.763, -0.348, 0.922, 0.085, 1.093, -0.102, 0.0], "PBEsol": [0.0, -0.018, 1.13, 0.133, 1.179, 0.141, 0.939, -0.256, 0.408, -0.262, 0.732, -0.339, 0.863, 0.077, 1.057, -0.092, 0.0], "LDA": [0.0, -0.018, 1.178, 0.135, 1.23, 0.143, 0.971, -0.272, 0.413, -0.278, 0.766, -0.357, 0.895, 0.078, 1.106, -0.093, 0.0], "HSE06": [0.0, -0.02, 1.179, 0.153, 1.24, 0.17, 1.033, -0.253, 0.492, -0.26, 0.761, -0.352, 0.945, 0.093, 1.097, -0.103, 0.0]}}, "in_r²SCAN+rVV10": {"clean_wall_energy_mJ_per_m2": 390, "single_domain": {"lattice_Å": {"a": 3.177, "c": 5.174}, "change_of_polarisation_as_the_wall_passes_by_Berry_phases_µC_per_cm2": 268.4}, "deep_in_A": {"F in place of N": {"distances_to_the_nearest_counter_ions_Å": [2.17, 2.2, 2.22, 2.25, 3.22], "Bader_charge": -0.83}, "furthest_move_of_a_host_atom": "Ga, by 0.28 Å"}, "deep_in_B": {"F in place of N": {"distances_to_the_nearest_counter_ions_Å": [2.17, 2.2, 2.21, 2.26, 3.21], "Bader_charge": -0.83}, "furthest_move_of_a_host_atom": "Ga, by 0.28 Å"}, "at_the_lowest_of_the_wall's_places": {"F in place of N": {"distances_to_the_nearest_counter_ions_Å": [2.09, 2.13, 2.17, 2.52, 3.09], "Bader_charge": -0.83}, "furthest_move_of_a_host_atom": "Ga, by 0.41 Å"}}, "from_the_last_filled_level_to_the_first_empty_one_on_the_k-mesh_deep_in_A_deep_in_B_and_at_the_lowest_place_eV": {"about": "The charged sheet bends the bands across this cell, which can narrow these by 1 eV or more, and in a squat cell its images can widen them. So they're neither the crystal's gap nor a lone defect's level.", "r²SCAN+rVV10": [2.39, 2.38, 2.46], "HSE06": [3.16, 3.16, 3.24], "with_the_walls_and_no_defect": {"r²SCAN+rVV10": 3.39, "HSE06": 4.23}}, "structure_in_r²SCAN+rVV10": {"about": "The atoms within 3.9 Å of the defect at the lowest of the wall's places, in Å from it.", "atoms": ["F 0.000 0.000 0.000", "Ga -0.577 -1.980 -0.357", "Ga -0.578 1.352 -1.539", "Ga 0.283 0.682 2.044", "Ga 2.518 0.025 0.051", "N 2.171 0.601 1.808", "N -2.455 -1.784 -0.322", "N -2.456 1.215 -1.363", "Ga -3.091 0.005 -0.008", "N 0.150 -2.373 -2.053", "N 0.151 0.605 -3.096", "N 0.147 -2.982 1.050", "N 0.153 3.010 -1.010", "N -0.407 2.399 2.184", "N -0.429 -0.598 3.199", "N 2.741 -1.798 -0.314", "N 2.737 1.228 -1.366", "N -2.995 0.608 1.820", "Ga -0.506 -1.190 -3.476", "Ga -0.474 3.633 0.706", "Ga 0.208 -2.387 2.921", "Ga 2.106 -2.385 -2.073", "Ga 2.105 0.608 -3.119", "Ga 2.103 3.025 -1.014", "Ga 2.130 -3.005 1.062"]}, "run_times": ["r²SCAN+rVV10 relaxation of the unit cell in our DFT code, with starts or steps proposed by the learned potential PET-MAD, and its Berry phases (4 atoms): 25 s on 8 vCPUs (AMD EPYC).", "r²SCAN+rVV10 relaxations and elastic bands of a clean wall in our DFT code, with starts or steps proposed by the learned potential PET-MAD (108 atoms): 1,706 s on 8 vCPUs (AMD EPYC).", "r²SCAN+rVV10 single points in our DFT code, with a search for lower electronic states (108 atoms): 219 s on 8 vCPUs (AMD EPYC).", "r²SCAN+rVV10 relaxations and elastic bands of the clean wall in the defect's cell, in our DFT code, with starts or steps proposed by the learned potential PET-MAD (216 atoms): 3,558 s on 32 vCPUs (AMD EPYC).", "r²SCAN+rVV10 relaxations of the defect with the wall at one place, in our DFT code, with starts or steps proposed by the learned potential PET-MAD, 10 runs (216 atoms): 146 to 470 s each on 16 vCPUs (AMD EPYC, Intel Xeon).", "r²SCAN+rVV10 relaxations in our DFT code, where the defect's forms at the wall's places differed, from each other's: 6 s on 16 vCPUs (AMD EPYC).", "r²SCAN+rVV10 elastic bands of one step of the wall, in our DFT code, with starts or steps proposed by the learned potential PET-MAD, 7 runs (216 atoms): 1,472 to 5,967 s each on 16 vCPUs (AMD EPYC, Intel Xeon).", "r²SCAN+rVV10 single points in our DFT code, with a search for lower electronic states, 2 runs (216 atoms): 608 to 3,563 s each on 16 vCPUs (AMD EPYC, Intel Xeon).", "r²SCAN relaxation of the unit cell in our DFT code, with starts or steps proposed by the learned potential PET-MAD, and its Berry phases (4 atoms): 25 s on 8 vCPUs (AMD EPYC).", "r²SCAN single points in our DFT code, with a search for lower electronic states, 2 runs (216 atoms): 405 to 1,059 s each on 16 vCPUs (AMD EPYC).", "PBEsol relaxation of the unit cell in our DFT code, with starts or steps proposed by the learned potential PET-MAD, and its Berry phases (4 atoms): 22 s on 8 vCPUs (AMD EPYC).", "PBEsol single points in our DFT code, with a search for lower electronic states, 2 runs (216 atoms): 394 to 891 s each on 16 vCPUs (AMD EPYC).", "LDA relaxation of the unit cell in our DFT code, with starts or steps proposed by the learned potential PET-MAD, and its Berry phases (4 atoms): 28 s on 8 vCPUs (AMD EPYC).", "LDA single points in our DFT code, with a search for lower electronic states, 2 runs (216 atoms): 319 to 2,849 s each on 16 vCPUs (AMD EPYC, Intel Xeon).", "HSE06 relaxation of the unit cell in our DFT code, with starts or steps proposed by the learned potential PET-MAD (4 atoms): 28 s on 8 vCPUs (AMD EPYC).", "HSE06 single points in our DFT code, with a search for lower electronic states (216 atoms): 190 s on one H200.", "HSE06 single points in our DFT code, with a search for lower electronic states (216 atoms): 397 s on one H100."]}